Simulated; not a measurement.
{"formula": "FeZrBr6", "space_group": "C2/c", "property": "electric field gradients and quadrupole couplings", "method": {"name": "r²SCAN+U+rVV10 (U = 2.5 eV on Fe)", "program": "dft", "known_error": "In our tests on 74 crystals, none a known magnet or with a U, 83 quadrupole couplings lay typically 10% from the measured ones, but small ones can be far off, and in four salts with nearly degenerate d orbitals Fe's Mössbauer splittings were mostly 1.6 to 3 times too large."}, "notes": ["The gradients are for atoms at rest. Vzz is the tensor's principal value of largest size. A coupling is the size of eQVzz/h, for the isotope's tabulated quadrupole moment Q (Stone, IAEA, INDC(NDS)-0833, 2021). A site's number counts its element's sites in the structure's order.", "The gradients are those of the magnetic state, whose order, uneven filling of the orbitals or slight distortion can give a site a gradient or an asymmetry that the structure's symmetry forbids. Where it makes a site's atoms differ, the largest is given. An NQR line leaves out the hyperfine field of that order, which would split it.", "The remaining notes are on the crystal's structure and ground state.", "The crystal's structure is within 0.1 Å of space group P-31c.", "In our tests on five chlorides and bromides, the gap in r²SCAN with a U was up to 1.5 eV too narrow.", "r²SCAN+U+rVV10 can choose the wrong magnetic order, or give one to a crystal that really has none.", "With a U, an order of the d orbitals can distort a crystal far more than it really does."], "caution": "The crystal's structure or ground state is in some doubt; see the notes after the results.", "values": {"sites": {"Fe": {"Vzz_1e21_V_per_m2": 19.9, "asymmetry": 0.1}, "Zr": {"Vzz_1e21_V_per_m2": 0.71, "asymmetry": 0.44, "isotope": "91Zr", "quadrupole_coupling_size_MHz": 3.04, "highest_NQR_line_MHz": 0.88}, "Br1": {"Vzz_1e21_V_per_m2": -14.3, "asymmetry": 0.24, "Vzz_axis": "at 89° to its shortest bond (to Fe)", "isotope": "79Br", "quadrupole_coupling_size_MHz": 106, "highest_NQR_line_MHz": 53.7}, "Br2": {"Vzz_1e21_V_per_m2": -13.1, "asymmetry": 0.25, "Vzz_axis": "at 86° to its shortest bond (to Zr)", "isotope": "79Br", "quadrupole_coupling_size_MHz": 98.0, "highest_NQR_line_MHz": 49.5}, "Br3": {"Vzz_1e21_V_per_m2": -14.0, "asymmetry": 0.25, "Vzz_axis": "at 88° to its shortest bond (to Fe)", "isotope": "79Br", "quadrupole_coupling_size_MHz": 105, "highest_NQR_line_MHz": 52.9}}}, "structure": {"cell": {"a": 6.607, "b": 11.415, "c": 12.457, "beta": 90.21}, "sites": [["Fe", "4e", 0, 0.0002, 0.25], ["Zr", "4e", 0, 0.3365, 0.25], ["Br", "8f", 0.1508, 0.1673, 0.3712], ["Br", "8f", 0.1722, 0.4926, 0.3738], ["Br", "8f", 0.1728, 0.1597, 0.8711]], "relaxed_in": "r²SCAN+U+rVV10 (U = 2.5 eV on Fe)", "starting_structure": "a calculated one, made by putting other elements into a structure from the Materials Project or the Crystallography Open Database and relaxing it with the learned potential PET-OMat"}, "ground_state": {"method": "r²SCAN+U+rVV10", "program": "dft", "energy_above_hull_meV_per_atom": 0, "magnetic_order": "antiferromagnetic"}, "notes_on_the_results": {"notes": ["By Löwdin's projections, Br1's p orbital along the axis of Vzz holds 1.87 electrons, and the two across it 1.76 each on average; Br2's p orbital along the axis of Vzz holds 1.86 electrons, and the two across it 1.76 each on average; Br3's p orbital along the axis of Vzz holds 1.87 electrons, and the two across it 1.76 each on average. These counts move charge from anions to cations, so they compare only between sites with like neighbours, and to about 0.03 electron. In our tests an imbalance of under 0.2 electron followed the gradient poorly.", "The remaining notes are on the crystal's structure and ground state.", "The crystal's relaxation began in space group P-31c with 16 atoms in the primitive cell, and didn't keep that symmetry.", "The electrons with a U may settle in several states, and this is the lowest that a search found in this cell."]}, "run_times": {"this_property": ["r²SCAN+U+rVV10 single point with electric field gradients (16 atoms, 96 k-points, spin-polarised): 47 s on 16 vCPUs (Intel Xeon).", "r²SCAN+U+rVV10 single point (16 atoms, 96 k-points, spin-polarised): 1.8 min on 16 vCPUs (Intel Xeon).", "Together these used 42 vCPU-minutes."]}}